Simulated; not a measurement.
{"formula": "C7H10F6O3", "space_group": "P2_1", "property": "electric field gradients and quadrupole couplings", "method": {"name": "r²SCAN+rVV10", "program": "dft", "known_error": "In our tests on 74 crystals, 83 quadrupole couplings of various elements lay typically 10% from the measured ones, and within 25% four times in five, though small ones can be far off."}, "notes": ["The gradients are for atoms at rest. Vzz is the tensor's principal value of largest size. A coupling is the size of eQVzz/h, for the isotope's tabulated quadrupole moment Q (Stone, IAEA, INDC(NDS)-0833, 2021). A site's number counts its element's sites in the structure's order.", "Our tests had no ²H. Where water or a CH₃, NH₃ or NH₄ group turns, a measured coupling is an average, and can be far smaller.", "The remaining notes are on the crystal's structure and ground state.", "In a crystal of molecules, the gap in r²SCAN+rVV10 was typically 35 to 45% narrower than by G₀W₀ in our tests."], "caution": "Some of these results are doubtful; see the notes after them.", "structure": {"cell": {"a": 4.65, "b": 9.581, "c": 10.66, "beta": 99.55}, "sites": [["C", "2a", 0.0274, 0, 0.2407], ["C", "2a", 0.0808, 0.5904, 0.8748], ["C", "2a", 0.127, 0.8562, 0.2048], ["C", "2a", 0.2007, 0.7276, 0.833], ["C", "2a", 0.2672, 0.7767, 0.3222], ["C", "2a", 0.3224, 0.6238, 0.2953], ["C", "2a", 0.4909, 0.5542, 0.4136], ["H", "2a", 0.0982, 0.1159, 0.0739], ["H", "2a", 0.1471, 0.4872, 0.7029], ["H", "2a", 0.1166, 0.5671, 0.2718], ["H", "2a", 0.1292, 0.7824, 0.3957], ["H", "2a", 0.2078, 0.0534, 0.3001], ["H", "2a", 0.2262, 0.3415, 0.9194], ["H", "2a", 0.2845, 0.8683, 0.1398], ["H", "2a", 0.3412, 0.5567, 0.0416], ["H", "2a", 0.3661, 0.1724, 0.8061], ["H", "2a", 0.4735, 0.8278, 0.3605], ["O", "2a", 0.1158, 0.2762, 0.859], ["O", "2a", 0.3085, 0.5193, 0.9543], ["O", "2a", 0.4782, 0.6023, 0.1941], ["F", "2a", 0.0035, 0.3018, 0.2426], ["F", "2a", 0.2408, 0.111, 0.5537], ["F", "2a", 0.3041, 0.8088, 0.9341], ["F", "2a", 0.3543, 0.5685, 0.515], ["F", "2a", 0.4233, 0.7064, 0.7696], ["F", "2a", 0.4709, 0.9176, 0.6034]], "relaxed_in": "r²SCAN+rVV10", "starting_structure": "a measured one from the Crystallography Open Database"}, "values": {"sites": {"C1": {"Vzz_1e21_V_per_m2": -0.77, "asymmetry": 0.89}, "C2": {"Vzz_1e21_V_per_m2": 3.27, "asymmetry": 0.5}, "C3": {"Vzz_1e21_V_per_m2": 3.88, "asymmetry": 0.28}, "C4": {"Vzz_1e21_V_per_m2": -4.57, "asymmetry": 0.03}, "C5": {"Vzz_1e21_V_per_m2": 0.77, "asymmetry": 0.6}, "C6": {"Vzz_1e21_V_per_m2": 3.34, "asymmetry": 0.57}, "C7": {"Vzz_1e21_V_per_m2": -4.58, "asymmetry": 0.06}, "H1": {"Vzz_1e21_V_per_m2": 2.55, "asymmetry": 0.05, "isotope": "2H", "quadrupole_coupling_size_MHz": 0.176, "highest_NQR_line_MHz": 0.135}, "H2": {"Vzz_1e21_V_per_m2": 2.71, "asymmetry": 0.05, "isotope": "2H", "quadrupole_coupling_size_MHz": 0.187, "highest_NQR_line_MHz": 0.143}, "H3": {"Vzz_1e21_V_per_m2": 2.61, "asymmetry": 0.05, "isotope": "2H", "quadrupole_coupling_size_MHz": 0.181, "highest_NQR_line_MHz": 0.138}, "H4": {"Vzz_1e21_V_per_m2": 2.7, "asymmetry": 0.04, "isotope": "2H", "quadrupole_coupling_size_MHz": 0.187, "highest_NQR_line_MHz": 0.142}, "H5": {"Vzz_1e21_V_per_m2": 2.73, "asymmetry": 0.04, "isotope": "2H", "quadrupole_coupling_size_MHz": 0.189, "highest_NQR_line_MHz": 0.144}, "H6": {"Vzz_1e21_V_per_m2": 3.41, "asymmetry": 0.16, "isotope": "2H", "quadrupole_coupling_size_MHz": 0.236, "highest_NQR_line_MHz": 0.186}, "H7": {"Vzz_1e21_V_per_m2": 2.6, "asymmetry": 0.04, "isotope": "2H", "quadrupole_coupling_size_MHz": 0.18, "highest_NQR_line_MHz": 0.137}, "H8": {"Vzz_1e21_V_per_m2": 3.14, "asymmetry": 0.14, "isotope": "2H", "quadrupole_coupling_size_MHz": 0.217, "highest_NQR_line_MHz": 0.17}, "H9": {"Vzz_1e21_V_per_m2": 3.06, "asymmetry": 0.16, "isotope": "2H", "quadrupole_coupling_size_MHz": 0.211, "highest_NQR_line_MHz": 0.167}, "H10": {"Vzz_1e21_V_per_m2": 2.71, "asymmetry": 0.04, "isotope": "2H", "quadrupole_coupling_size_MHz": 0.187, "highest_NQR_line_MHz": 0.142}, "O1": {"Vzz_1e21_V_per_m2": -15.9, "asymmetry": 0.88, "Vzz_axis": "at 86° to the line to its nearest atom, an H", "isotope": "17O", "quadrupole_coupling_size_MHz": 9.85, "highest_NQR_line_MHz": 2.66}, "O2": {"Vzz_1e21_V_per_m2": 16.1, "asymmetry": 0.92, "Vzz_axis": "at 48° to the line to its nearest atom, an H", "isotope": "17O", "quadrupole_coupling_size_MHz": 9.94, "highest_NQR_line_MHz": 2.66}, "O3": {"Vzz_1e21_V_per_m2": 16.2, "asymmetry": 0.97, "isotope": "17O", "quadrupole_coupling_size_MHz": 10.0, "highest_NQR_line_MHz": 2.66}, "F1": {"Vzz_1e21_V_per_m2": 27.1, "asymmetry": 0.05}, "F2": {"Vzz_1e21_V_per_m2": 26.6, "asymmetry": 0.03}, "F3": {"Vzz_1e21_V_per_m2": 26.8, "asymmetry": 0.05}, "F4": {"Vzz_1e21_V_per_m2": 26.9, "asymmetry": 0.02}, "F5": {"Vzz_1e21_V_per_m2": 27.1, "asymmetry": 0.04}, "F6": {"Vzz_1e21_V_per_m2": 27.3, "asymmetry": 0.04}}}, "ground_state": {"method": "r²SCAN+rVV10", "program": "dft", "energy_above_hull_meV_per_atom": 218, "magnetic_order": "none"}, "notes_on_the_results": {"notes": ["By Löwdin's projections, O1's p orbital along the axis of Vzz holds 1.92 electrons, and the two across it 1.50 each on average; O2's p orbital along the axis of Vzz holds 1.32 electrons, and the two across it 1.79 each on average; O3's p orbital along the axis of Vzz holds 1.32 electrons, and the two across it 1.79 each on average. These counts move charge from anions to cations, so they compare only between sites with like neighbours, and to about 0.03 electron. In our tests such counts followed large changes of a gradient, but not always those of about 10%.", "Where the asymmetry is near 1, Vzz's sign and axis say little.", "The remaining notes are on the crystal's structure and ground state.", "Its volume ends 9% smaller than in the measured structure from which it began. The calculation leaves out thermal and zero-point expansion."]}, "run_times": {"this_property": ["r²SCAN+rVV10 single point with electric field gradients (52 atoms, 84 k-points): 16 s on 16 vCPUs (AMD EPYC).", "r²SCAN+rVV10 single point (52 atoms, 84 k-points): 39 s on 16 vCPUs (AMD EPYC).", "Together these used 15 vCPU-minutes."]}}